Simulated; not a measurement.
{"formula": "PtSi", "space_group": "Pnma", "property": "dilute substitutional solute", "of": {"solute": "Ge"}, "method": {"name": "r²SCAN supercell, relaxed in a fixed cell and corrected for its strain", "program": "dft", "known_error": "In pure non-magnetic metals, plain r²SCAN missed 22 measured heats of solution by 0.13 eV on average and up to 0.5, 32 changes of volume by 0.6 Å³ and up to 3.8, with transition metals' the worst, and 18 bindings with a vacancy by 0.07 eV and up to 0.2, and all three heats at saturation were 0.3 to 0.7 eV too high; no compound was checked."}, "notes": ["One atom of Ge took the place of one of Si or Pt in a supercell of 64 atoms that repeats every 10.9 Å, and the atoms were relaxed in the fixed cell. Each of two unlike sites was calculated.", "No site between the atoms was calculated. Each relaxation kept its starting symmetry, so a lower form with less would have been missed. Zero-point motion and the entropy of vibrations are left out.", "The values leave out spin–orbit coupling."], "structure": {"cell": {"a": 5.616, "b": 3.61, "c": 5.95}, "sites": [["Pt", "4c", 0.0069, 0.25, 0.1938], ["Si", "4c", 0.3223, 0.25, 0.9176]], "relaxed_in": "r²SCAN", "starting_structure": "a measured one from the Crystallography Open Database"}, "values": {"replaces": "Si", "heat_of_solution_from_its_element_eV": 0.03, "chemical_potential_of_the_replaced_atom_for_that_heat_from_its_element_eV": -0.44, "heat_of_solution_at_saturation_eV": 0.09, "change_of_volume_Å3_per_solute_atom": 2.2}, "ground_state": {"method": "r²SCAN", "program": "dft", "energy_above_hull_meV_per_atom": 0, "magnetic_order": "none"}, "notes_on_the_results": {"notes": ["Its heat of solution on Si is 0.03 eV, counted from Ge (space group Fd-3m). That is for the growth of the host that favours the solute most, with a chemical potential, counted from the element at 0 K, of −0.44 eV for Si, in equilibrium with solid Pt₆Si₅ from the Materials Project. It would be 2.43 eV on Pt, in the growth that favours each. At saturation the heat on Si is 0.09 eV, with chemical potentials, counted from the elements at 0 K, of −0.05 eV for Ge and −0.44 eV for Si, in equilibrium with solid Pt₆Si₅ from the Materials Project and solid Pt₂Ge₃ from the Materials Project. The higher that is, the less dissolves.", "Relaxing moves the nearest atoms: 6 Pt by 0.06 Å outwards on average; 2 Si by 0.01 Å outwards on average. By the cell's stress and the host's bulk modulus, each atom of Ge would swell the crystal by 2.2 Å³, or 14% of a mean atom's volume. No moment was put on the solute."]}, "run_times": {"this_property": ["Choice of a supercell: 3 s on 16 vCPUs (Intel Xeon).", "r²SCAN single point, 3 runs (8 atoms, 1,152 k-points): 19 to 21 s each on 4 vCPUs (AMD EPYC), summing to 59 s.", "r²SCAN single point, 4 runs (64 atoms): from 56 s (16 k-points, spin-polarised) to 2.4 min (144 k-points) on 16 vCPUs (AMD EPYC), summing to 6.7 min.", "r²SCAN relaxation in a fixed cell, 4 runs (64 atoms, 16 k-points): from 32 s (4 steps) to 71 s (9 steps) on 16 vCPUs (AMD EPYC), summing to 2.9 min.", "Together these used 2.6 vCPU-hours.", "Its runs, timed or not, include those on the perfect crystal, but not any shared ones behind its elements' energies and its competing phases."]}}